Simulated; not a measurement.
{"formula": "CaLaSn4", "space_group": "Cmcm", "property": "orbital make-up of the electronic states", "method": {"name": "r²SCAN, with Löwdin's projections of the states", "program": "our DFT code", "known_error": "In our tests on 61 crystals, our DFT code and VASP agreed within 0.05 eV on a centre and 1 point on a share nine times in ten, but another choice of orbitals often changes a share by 10 to 60% of itself, and typically moves a centre by 0.1 eV, or by 0.3 for an early metal's d and 0.7 for a metal's p."}, "notes": ["Our DFT code projects the states on free atoms' orbitals, made orthogonal by Löwdin's method, and our own script averages over energy, so counts and shares are approximate.", "A shell's centre is the mean energy of the middle 80% of its filled states, over all its element's atoms, and its marks are the means around their 10% and 90% points. Its count includes its share of the bonds, so a formally empty shell has one too.", "Energies are from the Fermi level, and states are counted down to −12 eV, or −17 for La 5d, Sn 5s and Sn 5p. A shell may have gaps between its marks, so its centre is a mean and needn't be a level. Weight in a distant band can pull a mark far out, and the centre too.", "Densities of states are of both spins, and are converged to about 5%, except beside narrow peaks and in dips. Those at the Fermi level are averaged over about 0.1 eV, so beside a steep edge they take in its tail.", "The rest of the states lies in shells that aren't named, such as most elements' outer s, or in no orbital, as between the atoms. Most metals' empty p shells aren't projected on, so their neighbours' counts and shares take in part of that weight.", "The empty d shell of Ca is projected on for the shares, and not for the counts.", "The d shells of Ca and La are wide enough to take in part of the neighbours' states, so their weight in the filled states and at the Fermi level can be too high.", "The f shell of La is empty in the free atom, so its count is mixed in from other states, and its weight in the filled states and at the Fermi level depends much on the projection.", "These states are calculated without spin–orbit coupling, which would split Sn 5p."], "values": {"filled_shells": {"La 5d": {"electrons_per_atom": 2.3, "centre_eV": -2.6, "lower_mark_eV": -7.2, "upper_mark_eV": -0.5}, "La 4f": {"electrons_per_atom": 0.2, "centre_eV": -1.24, "lower_mark_eV": -4.5, "upper_mark_eV": -0.1}, "Sn 5s": {"electrons_per_atom": 1.5, "centre_eV": -7.08, "lower_mark_eV": -9.6, "upper_mark_eV": -3.0}, "Sn 5p": {"electrons_per_atom": 2.7, "centre_eV": -2.54, "lower_mark_eV": -6.7, "upper_mark_eV": -0.6}}, "states_at_the_fermi_level_per_eV_per_atom": 0.51, "mean_states_per_eV_per_atom_in_ranges_from_the_fermi_level": {"−1.5 to 0 eV": 0.5, "−0.3 to 0 eV": 0.48, "0 to 0.3 eV": 0.51, "0 to 1.5 eV": 0.56}, "shares_at_the_fermi_level_percent": {"Sn 5p": 54, "Ca 3d": 13, "La 5d": 13, "Sn 5s": 9, "La 4f": 6, "the rest": 5}, "states_at_the_fermi_level_per_eV_per_atom_of_its_element": {"Ca 3d": 0.4, "La 5d": 0.39, "La 4f": 0.18, "Sn 5s": 0.071, "Sn 5p": 0.41}}, "structure": {"cell": {"a": 4.88, "b": 21.511, "c": 6.741}, "sites": [["Ca", "4c", 0, 0.2719, 0.25], ["La", "4c", 0, 0.5762, 0.25], ["Sn", "4a", 0, 0, 0], ["Sn", "4c", 0, 0.4217, 0.25], ["Sn", "8f", 0, 0.1508, 0.526]], "relaxed_in": "r²SCAN", "starting_structure": "a calculated one from the Alexandria database"}, "ground_state": {"method": "r²SCAN", "program": "our DFT code", "energy_above_hull_meV_per_atom": 81, "magnetic_order": "none"}, "notes_on_the_results": {"notes": ["Within 1.5 eV of the Fermi level the density of states, per eV and atom and averaged over about 0.1 eV, is highest (0.73) at the lower end of that range. Within 1.5 eV of the Fermi level it is lowest (0.43) at −1.05 eV."]}, "run_times": {"this_property": ["Our DFT code, r²SCAN single point with density of states, 2 runs (12 atoms, 384 k-points, 1,960-point k-mesh for the density of states): 68 s to 2.3 min each on 16 vCPUs.", "Of these, the runs added for the analysis of the shells (methods run: r²SCAN) used 18 vCPU-minutes.", "Of these, the runs added for the analysis of the Fermi level (methods run: r²SCAN) used 37 vCPU-minutes.", "A calculation may also rest on runs that weren't added for it."]}}